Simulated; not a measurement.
{"formula": "ScCu3", "space_group": "R-3m", "property": "optical response and colour of a metal", "method": {"name": "r²SCAN", "program": "dft", "known_error": "In our tests on 21 metals, its reflectance near 633 nm missed the measured one by 4 percentage points in the median, but by 19 to 28 in copper, TiN and AuAl₂, and in an earlier test by 38 in VN."}, "notes": ["The spectrum is that of independent particles, without local fields or spin–orbit coupling. The free electrons' damping isn't calculated, but taken as 0.1 eV. The transitions between bands are smeared by 0.1 eV, and their lifetimes, which would smooth peaks and dips, are left out.", "A reflectance is a flat surface's at normal incidence, and the colour is that of its mirror reflection in daylight. They and ε are means over polarisations. The film is free-standing and has that mean ε, and the sunlight is AM1.5G. The sphere is far smaller than the wavelength, and a value for a range is a mean over photon energy. The dip is the lowest clear local minimum from 390 to 750 nm, and its place is only rough.", "r²SCAN puts the filled d bands of Cu too high, so any transitions from them begin too low, in a true metal by some tenths of an eV.", "The lowest plasmon is taken as the first energy at which ε₁ rises through zero with an ε₂ under 2, or under 5 if that zero is sharp. The strongest peak of energy loss can lie far higher. Over 8 eV ε₁ often grazes zero, so the plasmon can be many eV wide, and another zero could have counted. Its energy hasn't been tested against measurement."], "values": {"unscreened_plasma_energy_of_free_electrons_eV": 4.34, "least_unscreened_plasma_energy_over_polarisations_eV": 4.13, "polarisation_of_plasmon_and_onset": "along c", "lowest_plasmon_eV": 12.62, "interband_onset_eV": null, "reflectance_percent": {"450 nm": 44, "550 nm": 58, "633 nm": 61, "650 nm": 61}, "permittivity_at_633_nm": {"ε1": -7.4, "ε2": 13}, "dip_in_reflectance": {"wavelength_nm": 460, "reflectance_percent": 44}, "interband_ε2": {"0.5 eV": 118, "0.75 eV": 44, "1 eV": 32, "1.25 eV": 25, "1.5 eV": 16, "2 eV": 13, "3 eV": 11, "5 eV": 5.9}, "plasmonic_quality_−ε1/ε2_at_633_nm": 0.56, "colour_CIELAB": {"L*": 80, "a*": 0, "b*": 13, "C*": 13}, "sunlight_absorbed_by_an_opaque_piece_percent": 33, "daylight_through_a_10_nm_film_percent": 36, "width_of_hyperbolic_range_eV": 0.0, "absorption_of_a_small_sphere_in_water_um2_per_um3": {"400 to 700 nm": 23, "700 to 1350 nm": 4.5}, "mean_interband_ε2_from_800_to_2500_nm": 39}, "structure": {"cell": {"a": 4.915, "c": 24.341}, "sites": [["Sc", "3a", 0, 0, 0], ["Sc", "6c", 0, 0, 0.1413], ["Cu", "3b", 0, 0, 0.5], ["Cu", "6c", 0, 0, 0.3329], ["Cu", "18h", 0.1657, 0.8343, 0.2498]], "relaxed_in": "r²SCAN", "starting_structure": "a calculated one from the Open Quantum Materials Database"}, "ground_state": {"method": "r²SCAN", "program": "dft", "energy_above_hull_meV_per_atom": 32, "magnetic_order": "none"}, "notes_on_the_results": {"notes": ["The free electrons' plasma energy is 4.34 eV (4.1 across c and 4.7 along c). The plasmon is given for light polarised along c, where the crystal conducts best. That polarisation's ε₁ first rises through zero at 3.38 eV, but with an ε₂ of 9.5 that is too damped to count as a plasmon. The lowest zero that is sharp, or has little loss, is the plasmon at 12.62 eV.", "Up to 8 eV, the mean ε₂ of the transitions between bands has a local peak of 11 at 3.0 eV. For light polarised along c, the ε₂ of the transitions between bands is already over 1 at 0.3 eV, the lowest energy that is looked at, so no onset is given. A clear window, in which it stays under 1 just above the plasmon, is looked for only where the plasmon lies under 5 eV.", "The absorption of a small sphere of it in water has no strong, clear peak between 0.5 and 5 eV, but rises to 85 μm² per μm³ by 5 eV. The sphere's plasmon needs ε₁ near −3.5 and a small ε₂.", "From 3.38 eV to 3.48 eV, ε₁ is negative for one polarisation and positive for another. But to count as hyperbolic it has to be larger in size than ε₂ in both, and no such range is 0.05 eV wide. Within that stretch it comes nearest at 3.44 eV, where ε is −1.2 + 11i across c and 0.10 + 9.9i along c."]}, "run_times": {"this_property": ["r²SCAN single point with independent-particle optics (12 atoms, 392 k-points, 173 bands, k·p interpolation between the k-points): 2.5 min on 4 vCPUs (Intel Xeon)."]}}